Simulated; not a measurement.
{"formula": "Al2TeO6", "space_group": "P321", "property": "relaxed structure and formation energy", "method": {"name": "r²SCAN", "program": "dft", "known_error": "On oxides and halides in our tests, it missed measured formation enthalpies by 0.07 eV per atom and volumes by 1% on average. Its competing phases and elements may have used any of our builds. Put on one zero, their energies agreed within 0.13 meV per atom in nine of ten, but about one magnetic run in fifty ended in another state."}, "notes": ["A learned potential took the relaxation's first steps, and DFT finished it. No distortion of lower symmetry was looked for, except any that an order of spins or orbitals brings, so the crystal may be unstable against one.", "The values with spin–orbit coupling rest on a further run, with no atom moved. All the others leave it out.", "The hull is built from a list of measured and predicted phases of these elements, in the same method. Most of those were relaxed by a learned potential and then loosely by DFT, which in a few left the potential's cell as it was.", "A label such as Al1 counts that element's sites, in the structure's order.", "The formation energy is relative to fcc Al, trigonal Te and O₂ molecules.", "The gap in r²SCAN is typically 20 to 30% too narrow, by our tests."], "values": {"formation_energy_eV_per_atom": -2.313, "energy_above_hull_meV_per_atom": 66, "cohesive_energy_eV_per_atom": 5.26, "band_gap_eV": 3.9, "gap_is_direct": false, "least_direct_gap_eV": 3.93, "density_g_per_cm3": 5.33, "volume_Å3_per_atom": 9.6, "magnetic_order": "none", "formation_energy_with_spin_orbit_eV_per_atom": -2.306, "band_gap_with_spin_orbit_eV": 3.9, "least_direct_gap_with_spin_orbit_eV": 3.94, "dimensions_of_bonding": 3, "is_polar": false, "nearest_neighbours_Å": {"Al–O": 1.88, "Te–O": 1.91}, "neighbours": {"Al1": "6 O (2 at 1.89, 2 at 1.97 and 2 at 1.98 Å) [AlO₆ octahedron, angles 79 to 95°]", "Al2": "6 O (2 at 1.88, 2 at 1.90 and 2 at 1.98 Å) [AlO₆ octahedron, angles 83 to 101°]", "Te1 and Te2": "6 O at 1.91 to 1.92 Å [TeO₆ octahedron, angles 82 to 94°]", "O1, O2 and O3": "2 Al at 1.88 to 1.98 Å and 1 Te at 1.91 to 1.92 Å"}, "shortest_distances_of_other_pairs_Å": {"Al–Al": 3.53}, "lowest_mixture_of_other_formulas": [{"formula": "Al2O3", "space_group": "R-3c", "share_of_atoms": 0.556, "formation_energy_eV_per_atom": -3.308, "structure_is_from": "the Materials Project"}, {"formula": "TeO3", "space_group": "R-3c", "share_of_atoms": 0.444, "formation_energy_eV_per_atom": -0.932, "structure_is_from": "the Materials Project"}], "energy_above_that_mixture_meV_per_atom": -61}, "structure": {"cell": {"a": 8.297, "c": 4.35}, "sites": [["Al", "3e", 0.3576, 0, 0], ["Al", "3f", 0.6928, 0, 0.5], ["Te", "1a", 0, 0, 0], ["Te", "2d", "1/3", "2/3", 0.4903], ["O", "6g", 0.1028, 0.2245, 0.2329], ["O", "6g", 0.1092, 0.5703, 0.2541], ["O", "6g", 0.2174, 0.4418, 0.7274]], "relaxed_in": "r²SCAN", "before_relaxation": {"source": "a guess, made by putting other elements into another crystal's structure, and relaxing or resizing it with learned potentials", "space_group": "P321", "cell": {"a": 8.287, "c": 4.382}, "sites": [["Al", "3e", 0.3591, 0, 0], ["Al", "3f", 0.6946, 0, 0.5], ["Te", "1a", 0, 0, 0], ["Te", "2d", "1/3", "2/3", 0.4905], ["O", "6g", 0.1026, 0.2255, 0.2332], ["O", "6g", 0.108, 0.5705, 0.2547], ["O", "6g", 0.2168, 0.4407, 0.7279]]}}, "notes_on_the_results": {"notes": ["Through its 6 O, Al1 shares an edge with 1 Te, and corners with 6 Al (Al–O–Al 132°) and 4 Te. Through its 6 O, Al2 shares edges with 2 Te, and corners with 6 Al (Al–O–Al 132°) and 2 Te. Through its 6 O, each Te shares edges with 3 Al, and corners with 6 Al.", "The crystal lies 66 meV per atom above another structure of this formula, one built by analogy with a form of Ga₂TeO₆, in space group P4_2/mnm. That structure has a formation energy of −2.380 eV per atom and 9.6 Å³ per atom, and is listed with 18 atoms in its primitive cell. On its own mesh of k-points, that structure's gap is 3.1 eV in r²SCAN.", "The relaxed crystal is itself among the listed phases, one built by analogy with a form of In₂TeO₆.", "No moments survive from a start with parallel spins.", "The band gap is indirect, from A to Γ. The least direct gap lies at Γ."]}, "run_times": {"relaxation_and_ground_state": ["The learned potential PET-MAD, first guess at the structure, which DFT may not use (27 atoms): 9 s on 4 vCPUs (Intel Xeon).", "r²SCAN single point, 3 runs (27 atoms): from 13 s (36 k-points) to 27 s (180 k-points) on 4 vCPUs (AMD EPYC), summing to 62 s.", "r²SCAN relaxation (27 atoms, 36 k-points, 6 steps): 10 s on 16 vCPUs (AMD EPYC).", "r²SCAN single point with band energies (27 atoms, 36 k-points, bands at 65 k-points): 14 s on 16 vCPUs (AMD EPYC).", "r²SCAN single point with band energies (27 atoms, 36 k-points, bands at 8 k-points): 16 s on 4 vCPUs (AMD EPYC).", "r²SCAN+SOC single point with band energies (27 atoms, 36 k-points, bands at 9 k-points): 18 s on 16 vCPUs (AMD EPYC).", "Together these used 17 vCPU-minutes."]}}